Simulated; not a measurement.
{"subject": "Segregation of F to the coincidence interface of Ir(111) with Al-terminated α-Al2O3(0001)", "series": ["Guests at the coincidence interface of Ir(111) with Al-terminated α-Al2O3(0001), in which the guest changes", "F at the interfaces of Ir (fcc), in which the other material or the faces that meet changes"], "method": "Plane-wave PAW r²SCAN, at a cutoff of 570 eV, with no spin–orbit coupling, zero-point energy or entropy. The periodic cell has 152 sites and one guest for every 0.77 nm² of the interface, 9.4 Å from its images. Its size is fixed, and its second interface, whose atoms are held, is 13.1 Å away across the Ir. The learned potential PET-MAD proposed forms at the interface from 59 starts. r²SCAN relaxed 6 of those forms, mostly the likeliest to be lowest. The perfect crystal, in a cell of 108 sites, was searched likewise. The starts had the guest both on sites and in holes, and an atom that it replaces goes to the perfect crystal. A guest beside a vacancy wasn't tried, and a large one may lie lower there. Nor was it tried on the sites of the Al2O3 or inside that, where it may lie lower. Relaxations ran to 0.015 eV/Å, looser than the program's default, on 6 k-points with a Gaussian smearing of 0.25 eV. Each energy is a single point on 36 k-points, at a smearing of 0.15 eV, with a search for lower electronic states, extrapolated to no smearing. In those the program solves a few k-points and interpolates to the rest, which isn't its default, and the search's trials take a coarser mesh. The other cells' meshes are about as dense. The other methods are such single points on r²SCAN's lowest structures, scaled to their own volume of Ir: PBEsol (510 eV, lengths × 0.9959) and RPBE (510 eV, lengths × 1.011). Neighbours are an element's atoms up to 1.25 times as far as its nearest. A segregation energy is a form's energy less that of the guest's lowest form in the perfect crystal, so a negative one means that the interface binds it. Whether the guest would dissolve or precipitate isn't tested.", "known_errors": "In our tests on 6 cases at interfaces, twice the area moved the lowest segregation energy by 0.04 eV on average (8% of the mean size, and at most 0.11 eV), and the change in the work of separation by 0.07 eV on average (8% of the mean size, and at most 0.18 eV). Harder searches on other potentials found a form over 0.05 eV lower, in the bulk or at the interface, in none of 20 random cases, and on the faces in 4 of 20. None of those tests had a compound wire or SiO2. ", "lab_check": "Too few measurements could be compared to pass or fail our segregation energies at interfaces. Against the only one, a loosely measured enthalpy at Al's interface with Al₂O₃, r²SCAN bound the guest too weakly, by 57% of the measured size.", "clean_interface": {"method": "r²SCAN", "surface_cells_of_wire_and_partner": [3, 1], "angle_between_their_shortest_lattice_vectors_deg": 30.0, "wire_strain_percent": 0, "partner_principal_strains_percent": [-1.1, -1.1], "wire_thickness_A": 13.1, "partner_thickness_A": 9.6, "wire_atoms_in_a_full_layer": 12, "wire_atoms_added_at_the_interface": 0, "wires_outer_layers": [{"atoms": 12, "spacing_from_the_partners_first_layer_A": 2.04}], "pairs_across_the_interface": {"Ir-Al": {"shortest_A": 2.61, "within_3.14_A": {"pairs_per_nm2": 15.6, "mean_A": 2.61}}, "Ir-O": {"shortest_A": 2.55}}, "work_of_separation_J_m2": 1.23, "work_of_parting_one_layer_within_the_wire_J_m2": 4.98, "found_by": "learned potentials' searches over translations and the number of the wire's atoms, with the lowest forms relaxed in r²SCAN. The orientation and termination were chosen, and the interface was kept sharp.", "works_between_the_materials": "They're of this form in a slab with the oxide's far face bare, since a second interface raises them."}, "in_the_perfect_crystal": [{"form": "in place of Ir", "r²SCAN": {"site_without_the_guest": {"neighbours": "12 Ir at a mean 2.72 Å", "Voronoi_volume_A3": 14.2}, "guest_off_that_site_A": 0.55, "guest_to_neighbours_A": {"Ir": [2.35, 2.35, 2.35, 2.79, 2.79, 2.79, 2.79, 2.79, 2.79]}, "guest_Voronoi_volume_A3": 14.2, "largest_move_of_the_host_A": 0.06, "guest_Bader_charge_e": -0.66}}], "at_the_interface": [{"form": "in place of Ir, 0.4 Å from the plane (the roomiest site)", "such_places_per_nm2": 15.62, "r²SCAN": {"site_without_the_guest": {"neighbours": "1 O at a mean 2.55 Å, 1 Al at a mean 2.61 Å and 9 Ir at a mean 2.72 Å", "Voronoi_volume_A3": 14.5}, "guest_off_that_site_A": 1.14, "guest_to_neighbours_A": {"Al": [1.8], "Ir": [2.23, 2.25], "O": [2.36, 2.7, 2.77]}, "guest_Voronoi_volume_A3": 14.2, "largest_move_of_the_host_A": 0.23, "guest_Bader_charge_e": -0.8, "segregation_energy_eV": -2.19}}, {"form": "interstitial, 0.1 Å from the plane, towards the Al2O3", "such_places_per_nm2": 15.62, "r²SCAN": {"nearest_site_of_the_clean_cell_A": 1.84, "guest_to_neighbours_A": {"Al": [1.87], "Ir": [2.14, 2.15, 2.23], "O": [2.25, 2.29, 2.3]}, "guest_Voronoi_volume_A3": 10.3, "largest_move_of_the_host_A": 0.32, "guest_Bader_charge_e": -0.75, "segregation_energy_eV": -1.43}}, {"form": "interstitial, 0.2 Å from the plane, towards the Al2O3", "such_places_per_nm2": 5.21, "r²SCAN": {"nearest_site_of_the_clean_cell_A": 1.96, "guest_to_neighbours_A": {"Ir": [2.13, 2.14, 2.17], "O": [2.25, 2.26, 2.27], "Al": [2.32, 2.78, 2.82, 2.83]}, "guest_Voronoi_volume_A3": 10.6, "largest_move_of_the_host_A": 0.29, "guest_Bader_charge_e": -0.64, "segregation_energy_eV": -0.99}}, {"form": "interstitial, 0.2 Å from the plane, towards the Al2O3", "such_places_per_nm2": 5.21, "r²SCAN": {"nearest_site_of_the_clean_cell_A": 1.93, "guest_to_neighbours_A": {"Ir": [2.11, 2.12, 2.13], "O": [2.24, 2.24, 2.25], "Al": [2.68, 2.81, 2.81, 2.84]}, "guest_Voronoi_volume_A3": 10.6, "largest_move_of_the_host_A": 0.29, "guest_Bader_charge_e": -0.6, "segregation_energy_eV": -0.75}}, {"form": "interstitial, on the plane", "such_places_per_nm2": 5.21, "r²SCAN": {"nearest_site_of_the_clean_cell_A": 0.9, "guest_to_neighbours_A": {"Al": [1.8], "Ir": [2.16, 2.17, 2.17], "O": [2.31, 2.31, 2.31]}, "guest_Voronoi_volume_A3": 10.7, "largest_move_of_the_host_A": 0.9, "guest_Bader_charge_e": -0.76, "segregation_energy_eV": -0.72}}, {"form": "in place of Ir, 3.2 Å from the plane (the tightest site)", "such_places_per_nm2": 5.21, "r²SCAN": {"site_without_the_guest": {"neighbours": "12 Ir at a mean 2.71 Å", "Voronoi_volume_A3": 14.0}, "guest_off_that_site_A": 0.59, "guest_to_neighbours_A": {"Ir": [2.3, 2.3, 2.3, 2.79, 2.8, 2.8, 2.8, 2.8, 2.8]}, "guest_Voronoi_volume_A3": 13.8, "largest_move_of_the_host_A": 0.12, "guest_Bader_charge_e": -0.66, "segregation_energy_eV": -0.68}}], "lowest_form": {"segregation_energy_eV": {"r²SCAN": -2.19, "PBEsol": -2.11, "RPBE": -2.14}, "agreement": "The methods agree on the sign. In r²SCAN, PBEsol and RPBE the interface binds the guest. They span 0.08 eV, or 4% of the largest."}, "cohesion": {"method": "The cell is parted between its two materials by 13 Å of vacuum, with a dipole correction, and relaxed. The change in the work of separation is the guest's energy on the faces less that in its lowest form at the interface (Rice and Wang's measure), so a positive one strengthens it and a negative one embrittles it. This is ideal brittle parting, with no plasticity, and it matters only as far as the guest gathers there. r²SCAN relaxed 3 of the potential's forms on the faces. The two materials stay joined at the cell's second interface.", "lab_check": "This sort missed its lab check, of the sign of a guest's effect on adhesion. With the guest in the lowest form that counted on either face, r²SCAN (in some cases r²SCAN+rVV10) had the right sign in 12 of 13 cases where it lowers a measured adhesion, and in 6 of 11 where it raises one (3 of 11 before we found values on oxides' faces unsound, and stopped counting them). With the guest kept on the wire's face those were 9 of 13 and 9 of 11. Most of the measurements are loose, and a bare face can be far more reactive than a real one.", "with_the_guest_on_the_face_of_the_wire": {"form": "added, 2.0 Å beyond the outermost plane of the face of Ir", "r²SCAN": {"guest_to_neighbours_A": {"Ir": [1.94]}, "largest_move_of_the_host_A": 0.07, "guest_Bader_charge_e": -0.59, "change_in_work_function_eV": 0.46, "segregation_energy_eV": -4.33}, "change_in_work_of_separation_eV_per_guest": {"r²SCAN": -2.13, "PBEsol": -2.35, "RPBE": -2.18}, "at_this_coverage": {"r²SCAN": {"J_m2": -0.44, "percent_of_the_clean_work": -36.1}}, "agreement": "The methods agree on the sign. In r²SCAN, PBEsol and RPBE it lowers the work of this parting, which may not be the easiest. They span 0.22 eV, or 9% of the largest."}, "with_the_guest_on_the_face_of_the_other_material": "No value is given. In this cell a guest there can trade electrons with the wire, through the second interface, which it couldn't once they were parted. "}, "structure": {"about": "The lowest form at the interface, relaxed in r²SCAN, in Å, from the guest outwards. The interface is normal to z.", "cell": [[8.156, 4.709, 0.0], [-8.156, 4.709, 0.0], [0.0, 0.0, 22.631]], "atoms": "F 0.00 0.00 0.00; Al 0.42 1.13 1.34; Ir 0.59 -2.02 -0.75; Ir 2.10 0.46 -0.69; O -0.94 0.47 2.12; O 1.93 0.38 1.85; O 0.58 -1.82 2.01; Ir -2.10 -1.96 -0.69; Ir 0.62 2.87 -0.64; Ir 0.60 1.21 -2.82; Ir -0.76 -1.12 -2.86; Al -0.82 -1.12 2.87; O 0.57 2.84 1.80; O -2.09 -1.99 1.91; Ir -2.07 2.75 -0.65; Ir -3.47 0.47 -0.66; Ir 1.95 -1.12 -2.87; Ir -2.07 1.19 -2.81; Al 0.54 -3.43 1.42; Al 1.89 -1.12 3.09; Ir 3.29 -1.94 -0.66; O -2.11 2.72 1.85; Al -3.49 -1.12 1.41; Al -2.18 1.22 3.13; O -3.50 0.54 1.89; O 3.16 -1.92 1.91; O 0.47 -0.42 4.12; Ir 3.30 2.78 -0.64; Al 3.24 1.22 2.77; Ir 0.60 -3.51 -2.84; Ir 3.32 1.22 -2.87; Al -0.80 3.57 2.77; Ir -0.76 3.54 -2.82; Ir -3.46 -1.13 -2.81; O 3.19 2.79 1.87; O -2.09 -0.41 4.12; O -0.82 2.15 4.08; Ir 4.70 0.47 -0.65; O 1.99 1.96 4.02; O -0.83 -2.61 4.08; Al 4.61 -1.13 1.40; Ir 1.97 3.56 -2.85; Al 1.91 3.57 3.02; O 4.66 0.53 1.88; Al 0.55 1.23 4.91; Ir 0.60 -0.35 -5.05; O 3.26 -0.23 4.04; O 2.02 -2.76 4.06; Ir -0.76 2.00 -5.04; Ir -2.12 -0.35 -5.05; Ir 4.68 -1.16 -2.82; Al -0.81 -1.14 5.42; Ir -4.83 1.22 -2.86; Al -4.90 1.22 2.80; O -3.62 1.95 4.05; Ir 1.97 2.00 -5.06; Ir -0.76 -2.72 -5.06; O 0.47 4.30 4.01; Al 0.55 -3.49 4.90; Ir 1.96 -2.71 -5.04; Ir 3.32 -0.35 -5.05; Al -3.54 -1.15 4.91; Ir -6.14 0.44 -0.64; O -0.71 0.50 6.26; O -4.90 -0.25 4.03; O 4.52 1.94 4.04; Al 3.27 1.22 5.38; Ir -3.48 2.00 -5.05; O -6.20 0.37 1.86; Al -0.81 3.57 5.38; O 1.83 0.49 6.25; O 0.56 -2.04 6.26; Ir 0.60 4.34 -5.05; Ir 6.05 1.21 -2.87; O 0.57 2.68 6.24; Al 5.98 1.22 3.07; Al 4.63 -1.13 4.90; O -2.26 -1.88 6.27; Ir -4.83 -0.35 -5.04; Ir 4.69 2.00 -5.04; O -3.53 0.33 6.26; O -2.26 2.84 6.24; O 6.08 -0.40 4.03; O 3.37 -1.86 6.24; Ir -0.77 0.43 -7.28; Al -4.89 1.22 5.39; Ir 7.36 0.41 -0.65; O 7.26 0.43 1.88; Ir 1.95 0.43 -7.29; Ir 0.59 -1.92 -7.29; Al 1.92 -1.14 7.23; O -0.71 -4.23 6.24; Al 0.57 1.22 7.49; Al -2.16 1.22 7.23; O 4.64 0.33 6.24; Ir 0.59 2.78 -7.29; Ir -2.12 -1.92 -7.29; Ir 6.03 -0.37 -5.04; Ir -2.12 2.78 -7.29; O -4.79 -1.86 6.24; Ir -3.48 0.43 -7.29; Ir 3.32 -1.93 -7.27; Al 0.57 -3.49 7.49; Al 1.92 3.57 7.23; Al -3.51 -1.14 7.49; O 0.66 -0.34 8.40; Ir 3.30 2.78 -7.27; O -0.83 1.92 8.40; Ir 4.67 0.43 -7.28; O -2.20 -0.28 8.40; O 1.87 2.07 8.40; Al 4.64 -1.14 7.49; O -0.83 -2.79 8.40; O -6.34 0.47 6.24; O 1.87 -2.64 8.40; O 3.25 -0.44 8.40; Al -0.79 -1.14 8.91; O -3.42 2.01 8.40; O -3.42 -2.70 8.40; Al 6.00 1.21 7.23; Ir 0.58 1.21 -9.47; Al 3.29 1.22 8.91; Ir -6.21 0.43 -7.29; Ir -0.78 -1.14 -9.51; Al -0.79 3.57 8.91; Ir 1.95 -1.14 -9.46; O -4.91 -0.44 8.40; Ir -2.14 1.21 -9.47; Ir 0.58 -3.50 -9.47; Ir 3.30 1.21 -9.50; Ir -3.50 -1.14 -9.47; Ir -0.78 3.57 -9.50; Al -4.87 1.22 8.91; O 5.95 -0.28 8.40; Ir 1.94 3.57 -9.47; Ir 7.39 0.43 -7.27; Ir 4.66 -1.14 -9.47; Ir -4.85 1.21 -9.50; Ir 0.62 -0.32 10.95; Ir -0.79 1.94 10.95; Ir -2.21 -0.32 10.95; O -7.50 -0.34 8.40; Ir 6.02 1.21 -9.47; Ir 1.87 2.03 10.95; Ir -0.79 -2.77 10.95; Ir 1.87 -2.67 10.95; Ir 3.28 -0.42 10.95; Ir -3.45 2.03 10.95; Ir -3.45 -2.68 10.95; Ir -4.87 -0.42 10.95; Ir 5.95 -0.32 10.95; Ir -7.53 -0.32 10.95"}, "run_times": ["relaxations with the learned potential PET-MAD, which propose the guest's sites, 4 runs (108 to 152 atoms): 100 to 419 s each on 16 vCPUs (AMD EPYC, Intel Xeon).", "r²SCAN relaxation, 14 runs (108 to 153 atoms): 135 to 1,121 s each on 8 vCPUs (AMD EPYC, Intel Xeon).", "r²SCAN single point, with a search for lower electronic states, in the DFT code, 2 runs (108 to 152 atoms): 302 to 825 s each on 16 vCPUs (AMD EPYC, Intel Xeon).", "r²SCAN single point, with a search for lower electronic states, in the DFT code, 9 runs (108 to 153 atoms): 46 to 92 s each on one H100.", "PBEsol stresses of the perfect crystal, for its lattice, in the DFT code (1 atoms): 5 s on 16 vCPUs (AMD EPYC).", "PBEsol single point, with a search for lower electronic states, in the DFT code, 3 runs (108 to 152 atoms): 22 to 34 s each on one H200.", "RPBE stresses of the perfect crystal, for its lattice, in the DFT code (1 atoms): 5 s on 16 vCPUs (AMD EPYC).", "RPBE single point, with a search for lower electronic states, in the DFT code, 2 runs (108 to 152 atoms): 25 to 35 s each on one H200.", "RPBE single point, with a search for lower electronic states, in the DFT code, 4 runs (108 to 153 atoms): 26 to 54 s each on one H100.", "PBEsol single point, with a search for lower electronic states, in the DFT code, 3 runs (152 to 153 atoms): 30 to 60 s each on one H100.", "PBEsol single point, with a search for lower electronic states, in the DFT code (152 atoms): 595 s on 16 vCPUs (AMD EPYC).", "RPBE single point, with a search for lower electronic states, in the DFT code (152 atoms): 529 s on 16 vCPUs (AMD EPYC).", "r²SCAN relaxation, 5 runs (152 to 153 atoms): 394 to 1,113 s each on 16 vCPUs (AMD EPYC, Intel Xeon).", "r²SCAN single point, with a search for lower electronic states, in the DFT code (152 atoms): 72 s on one H200."]}